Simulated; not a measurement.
{"formula": "C10H16Cl5Cu3N4Se2", "space_group": "C2/c", "property": "orbital make-up of the electronic states", "method": {"name": "r²SCAN+rVV10, with Löwdin's projections of the states", "program": "our DFT code", "known_error": "In our tests on 61 crystals, our DFT code and VASP agreed within 0.05 eV on a centre and 1 point on a share nine times in ten, but another choice of orbitals often changes a share by 10 to 60% of itself, and typically moves a centre by 0.1 eV, or by 0.3 for an early metal's d and 0.7 for a metal's p."}, "notes": ["Our DFT code projects the states on free atoms' orbitals, made orthogonal by Löwdin's method, and our own script averages over energy, so counts and shares are approximate.", "A shell's centre is the mean energy of the middle 80% of its filled states, over all its element's atoms, and its marks are the means around their 10% and 90% points. Its count includes its share of the bonds, so a formally empty shell has one too.", "Energies are from the valence-band top, and states are counted down to −12 eV. A shell may have gaps between its marks, so its centre is a mean and needn't be a level. Weight in a distant band can pull a mark far out, and the centre too.", "The shares of the highest filled and the lowest empty state are means over any states that are degenerate with them. Those within 0.3 eV can differ, since a flatter band nearby can outweigh that state.", "The rest of the states lies in shells that aren't named, such as most elements' outer s, or in no orbital, as between the atoms. Most metals' empty p shells aren't projected on, so their neighbours' counts and shares take in part of that weight.", "These states are calculated without spin–orbit coupling, which would split Se 4p.", "The remaining notes are on the crystal's structure and ground state.", "r²SCAN binds monovalent Cu in halides too weakly against divalent Cu and the metal, by 0.3 to 0.5 eV for each Cu atom in our tests against measurement. So it makes the real CuCl, CuBr and CuI unstable, and halides with less Cu too stable.", "r²SCAN+rVV10 puts Cu's and Ag's filled d levels too high, so such a compound's gap is typically 0.6 to 1.1 eV too narrow, and can close."], "caution": "Some of these results are doubtful; see the notes after them.", "structure": {"cell": {"a": 12.184, "b": 12.176, "c": 13.733, "beta": 108.87}, "sites": [["N", "8f", 0.1527, 0.2237, 0.3014], ["N", "8f", 0.1771, 0.1284, 0.1765], ["H", "8f", 0.0352, 0.2935, 0.3667], ["H", "8f", 0.1222, 0.1839, 0.4378], ["H", "8f", 0.1384, 0.0662, 0.0289], ["H", "8f", 0.1344, 0.0315, 0.6242], ["H", "8f", 0.1827, 0.3169, 0.4349], ["H", "8f", 0.1953, 0.3818, 0.2548], ["H", "8f", 0.2282, 0.2603, 0.0969], ["H", "8f", 0.2294, 0.4819, 0.8822], ["Cu", "4e", 0, 0.7483, 0.25], ["Cu", "8f", 0.0009, 0.4316, 0.9081], ["C", "8f", 0.1212, 0.2561, 0.3909], ["C", "8f", 0.1464, 0.1212, 0.2622], ["C", "8f", 0.1805, 0.0389, 0.1076], ["C", "8f", 0.1881, 0.295, 0.2402], ["C", "8f", 0.2036, 0.2352, 0.162], ["Se", "8f", 0.0994, 0.0067, 0.8141], ["Cl", "4e", 0, 0.502, 0.25], ["Cl", "8f", 0.0062, 0.239, 0.9067], ["Cl", "8f", 0.152, 0.4988, 0.5462]], "relaxed_in": "r²SCAN+rVV10", "starting_structure": "a measured one from the Crystallography Open Database"}, "values": {"filled_shells": {"N 2p": {"electrons_per_atom": 2.6, "centre_eV": -7.36, "lower_mark_eV": -10.4, "upper_mark_eV": -3.8}, "H 1s": {"electrons_per_atom": 0.6, "centre_eV": -7.49, "lower_mark_eV": -10.2, "upper_mark_eV": -5.4}, "Cu 3d": {"electrons_per_atom": 9.8, "centre_eV": -1.09, "lower_mark_eV": -3.1, "upper_mark_eV": -0.3}, "C 2p": {"electrons_per_atom": 2.7, "centre_eV": -7.09, "lower_mark_eV": -10.1, "upper_mark_eV": -3.3}, "Se 4p": {"electrons_per_atom": 3.9, "centre_eV": -4.16, "lower_mark_eV": -7.4, "upper_mark_eV": -1.9}, "Cl 3p": {"electrons_per_atom": 5.6, "centre_eV": -4.15, "lower_mark_eV": -5.5, "upper_mark_eV": -1.8}}, "shares_within_0.3_eV_of_the_valence_band_top_percent": {"Cu 3d": 76, "Cl 3p": 19, "Se 4p": 2, "the rest": 2}, "shares_within_0.3_eV_of_the_conduction_band_bottom_percent": {"Se 4p": 50, "N 2p": 14, "C 2p": 13, "Cl 3p": 8, "Cu 3d": 6, "H 1s": 1, "the rest": 7}, "shares_of_the_highest_filled_state_percent": {"Cu 3d": 73, "Cl 3p": 23, "Se 4p": 1, "the rest": 2}, "shares_of_the_lowest_empty_state_percent": {"Se 4p": 56, "N 2p": 14, "C 2p": 13, "Cl 3p": 5, "Cu 3d": 3, "H 1s": 2, "the rest": 8}}, "ground_state": {"method": "r²SCAN+rVV10", "program": "our DFT code", "energy_above_hull_meV_per_atom": 262, "magnetic_order": "none"}, "notes_on_the_results": {"notes": ["What a shell has below the lowest energy that is counted, as in the 2s bands of N, O and F, is left out, so its count can be short. That limit may run through a band here, so the marks and centres of N 2p, H 1s and C 2p may depend on it."]}, "run_times": {"this_property": ["Our DFT code, r²SCAN+rVV10 single point with density of states (80 atoms, 48 k-points, 245-point k-mesh for the density of states): 4.6 min on 16 vCPUs (AMD EPYC)."]}}